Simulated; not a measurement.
{"subject": "A step of wet etching: the Si–Sb bond of SiH₂(OH)–SbH₂, attacked in water by HO₂⁻, as an oxidant, with 3 further water molecules", "context": "The cluster is a free molecule that stands for one site of antimony-doped silicon, with no lattice to hold it. The etchant is met in the SC-1 clean. Clusters and etchants are crossed systematically, so this needn't be a workable etch, and one step's rate isn't a film's etch rate.", "cluster_smiles": "O[SiH2:1][SbH2:2]", "etchant_smiles": "[O-:3][OH:4]", "numbered_atoms": "1 is the centre, 2 leaves it, and 3 or an atom like it attacks, and parts from 4. Protons on N, O, S and halogens are free to move, so the names are of the starting forms.", "total_charge": -1, "method": {"search": "A learned potential (OrbMol-v2), with a correction for the solvent that we fitted to DFT, searched at random for the complexes, intermediates and saddles, with protons passing directly or by way of the other molecules. It kept only paths on which the named etchant breaks the named bond, though a water may bind the centre too, and which leave the cluster's other bonds whole. So an attack by another of the molecules, on another bond or on a capping group may be faster. Most of that search ran on a quicker network that we taught to copy the potential, which then refined the lowest. All structures are closed shells, so no path by way of radicals, or of the solid's own electrons and holes, was searched.", "structures_and_vibrations": "B3LYP-D4 in PySCF, in a C-PCM continuum of water with SMD's radii (but at least 2 Å for metals), then converged the lowest candidates, followed each saddle downhill to both its ends by relaxations in short steps, and gave the vibrations, by differences of its forces. Its basis is def2-SVP on H to F, and def2-TZVP on heavier atoms without the main groups' f functions, with diffuse functions on N, chalcogens and halogens. Every structure, vibration and energy here is from DFT or beyond. ", "energies": "Final energies are single points by PySCF, in the def2-TZVPD basis with density fitting, in SMD's continuum of water at 25 °C, with SMD18's radii for Br and I and at least 2 Å for each metal. Elements past Kr have def2's scalar-relativistic core potentials, and there is no other relativity, no spin–orbit coupling and no counterpoise correction. The second continuum is C-PCM, with 1.2 times the van der Waals radii (1.32 Å for H, and at least 2.4 Å for metals) and no surface tensions. The values in a vacuum are on the same structures. There most ions with two or more negative charges don't bind their last electrons, which only the basis holds in. CCSD(T) is a composite estimate of its basis limit in a vacuum, with ωB97M-V's solvation energy added: Hartree–Fock in quadruple zeta, MP2's correlation extrapolated from triple and quadruple zeta (both by PySCF), and Psi4's DLPNO-CCSD(T) less its local MP2 in triple zeta, with its normal cut-offs, but for a tight one on pairs and looser ones on triples. The bases are jun-cc-pV(n+d)Z for H, B to F and Al to Cl, cc-pwCVnZ for the d block, and aug-cc-pwCVnZ less its highest diffuse shell for the heavier p block, with core potentials from Cu on. The d block's outer cores and the heavier p block's d shells are correlated, and other cores are frozen. On 14 small reactions of ours, the local approximation was 0.014 eV (0.6% of their mean size) from canonical CCSD(T) on average, and at most 0.04 eV (3%), and bound every complex a little too weakly.", "charges_and_bond_orders": "Charges, Wiberg's bond orders (both in intrinsic atomic orbitals) and frontier levels are ωB97M-V's in SMD. Atoms are numbered by their lines in that point's own structure, and angles are in degrees.", "free_energies": "A free energy adds to each method's energy the zero-point and thermal terms of a rigid rotor and harmonic oscillator, with Grimme's free-rotor entropy for soft modes, at 1 mol/L. Each state is the lowest arrangement that was found for it, with no symmetry number or entropy of conformers, so values are for one bond. Changes of conformer and of hydrogen bonds, the moves of protons away from an intermediate's centre or within the reactants' and products' complexes, and a metal's uptake of water are all taken to be fast.", "barriers_and_rates": "The barrier is the largest rise in free energy along the path, from the separate reactants, their complex, or any intermediate that is reached before that rise's top. B3LYP-D4, with estimated thermal terms, judges which minima off the path are so reached. But where such a minimum seemed deep enough to raise the barrier, and its way in lay within about 30 kJ/mol of that top, ωB97M-V at 25 °C settles it for all methods. Every method's barrier is along the path that is lowest by ωB97M-V, which needn't be its own lowest. Rates are Eyring's, with no tunnelling or recrossing. The continuum is that of pure water at 25 °C at every temperature, which is a rough stand-in for a hot or concentrated bath, and its own entropy is counted in the energy. Bringing molecules together costs a gas's entropy here, so a barrier from the separate reactants probably grows too fast with temperature, by roughly 15 kJ/mol in 100 K, and these rates give no reliable activation energy."}, "known_errors": "These calculations missed their check against measurements, in every method. On 31 measured rates of molecules in water, ωB97M-V's barriers are 13 kJ/mol (17%) off on average, which is over a hundredfold in rate. It orders 49 of 53 clearly different pairs of molecules' rates rightly, but its differences are about as far off as the measured ones are large. Against 19 etch rates of Si, Ge and their compounds, each taken as one site's barrier, it's 27 kJ/mol (30%) off, and orders only 16 of 21 clear pairs rightly, so it doesn't predict selectivities. Its 22 activation energies are 30 kJ/mol (51%) too low on average. No molecule tested an oxidation, fluoride's attack on Si, or any bond of Si or Ge but Si–O, and nothing tested HfO₂, ZrO₂, a low-k film or any III–V compound but AlN. In our oxidations by peroxides, ωB97M-V is on average 14 kJ/mol (about 12% of the barrier) above CCSD(T) at 100 highest saddles whose O–O is over 1.7 Å, by up to 49, but on average level with it at 292 shorter ones. So a barrier with a long O–O is probably too high, and its choice between two mechanisms with unlike O–O lengths is unreliable. The products' complex is the lowest oxidised form that was found, which may lie further steps beyond the last saddle. In our own tests, three new searches in place of the one, with an earlier and less thorough way of following them up, moved 102 barriers by 4 kJ/mol (6%) on average, 13 of them by over 10, and by at most 26. Converging and vibrating the structures again in a triple-zeta basis on every atom moved 21 smaller cases' barriers by 1.2 kJ/mol (1.4%) on average, and by at most 4. The forces leave out the grid's response. Adding it, on a finer grid, moved 34 structures' free energies by 0.3 kJ/mol on average (0.4% of a typical barrier), and by at most 3.", "separate_reactants": {"about": "The zero of every level is the cluster alone at 1 mol/L, and the etchant together with its waters at 1 mol/L, each in the continuum. The etchant's waters are arranged as in a further search, for forms with fewer hydrogen bonds, whose softer vibrations lower the free energy. ", "cluster": {"centre": "Si2", "centre's_charge": 0.86, "centre's_neighbours": [{"atoms": "Si2–Sb3", "group": "SbH₂, which leaves", "length_ang": 2.596, "bond_order": 0.99, "charge": 0.19}, {"atoms": "Si2–O1", "group": "OH", "length_ang": 1.67, "bond_order": 0.74, "charge": -0.91, "hydrogen_bonds_accepted": 0, "angle_from_the_leaving_atom": 115}, {"atoms": "Si2–H5", "group": "H", "length_ang": 1.489, "bond_order": 0.9, "charge": -0.18, "angle_from_the_leaving_atom": 109}, {"atoms": "Si2–H6", "group": "H", "length_ang": 1.483, "bond_order": 0.92, "charge": -0.16, "angle_from_the_leaving_atom": 111}], "highest_filled_eV": -8.729, "lowest_empty_eV": 1.001}, "etchant_with_its_waters": {"molecules": "HO₂⁻ + 3 H₂O", "highest_filled_eV": -8.871, "imaginary_modes_counted_as_real_per_cm": ["54i"]}}, "mechanism": "oxidation in several steps", "lowest_path_found": [{"point": "the reactants' complex", "molecules": "SbSiH₄O⁻ + H₂O₂ + 3 H₂O", "free_energy_at_25_C_kJ_per_mol": {"ωB97M-V": 3.3, "PBE0-D3(BJ)": -1.9, "r²SCAN-D4": -3.2, "LC-ωPBE-D3(BJ)": 3.3, "CCSD(T)": 2.0, "ωB97M-V in C-PCM": -3.1}, "energy_without_thermal_terms_by_ωB97M-V_kJ_per_mol": -65.9, "centre": "Si2", "centre's_charge": 0.87, "centre's_neighbours": [{"atoms": "Si2–Sb3", "group": "SbH₂, which leaves", "length_ang": 2.617, "bond_order": 0.93, "charge": 0.1}, {"atoms": "Si2–O1", "group": "O", "length_ang": 1.617, "bond_order": 0.89, "charge": -1.02, "hydrogen_bonds_accepted": 3, "angle_from_the_leaving_atom": 111}, {"atoms": "Si2–H10", "group": "H", "length_ang": 1.496, "bond_order": 0.88, "charge": -0.2, "angle_from_the_leaving_atom": 109}, {"atoms": "Si2–H11", "group": "H", "length_ang": 1.497, "bond_order": 0.88, "charge": -0.2, "angle_from_the_leaving_atom": 106}], "imaginary_modes_counted_as_real_per_cm": ["29i"]}, {"point": "saddle 1", "what": "Between the two ends of its descents, Si2–O5 forms.", "unstable_mode_per_cm": "78i", "that_mode_mostly_changes": ["Si2–O5"], "free_energy_at_25_C_kJ_per_mol": {"ωB97M-V": 35.7, "PBE0-D3(BJ)": 38.2, "r²SCAN-D4": 33.5, "LC-ωPBE-D3(BJ)": 40.9, "CCSD(T)": 38.6, "ωB97M-V in C-PCM": 29.6}, "energy_without_thermal_terms_by_ωB97M-V_kJ_per_mol": -39.0, "centre": "Si2", "centre's_charge": 0.86, "centre's_neighbours": [{"atoms": "Si2–Sb3", "group": "SbH₂, which leaves", "length_ang": 2.594, "bond_order": 0.97, "charge": 0.17}, {"atoms": "Si2–O1", "group": "OH", "length_ang": 1.678, "bond_order": 0.73, "charge": -0.9, "hydrogen_bonds_accepted": 1, "angle_from_the_leaving_atom": 118}, {"atoms": "Si2–O5", "group": "O(O)", "length_ang": 2.498, "bond_order": 0.13, "charge": -0.55, "hydrogen_bonds_accepted": 2, "angle_from_the_leaving_atom": 78}, {"atoms": "Si2–H10", "group": "H", "length_ang": 1.485, "bond_order": 0.88, "charge": -0.19, "angle_from_the_leaving_atom": 112}, {"atoms": "Si2–H11", "group": "H", "length_ang": 1.501, "bond_order": 0.86, "charge": -0.21, "angle_from_the_leaving_atom": 106}]}, {"point": "intermediate 1", "what": "an adduct", "molecules": "SbSiH₆O₃⁻ + 3 H₂O", "free_energy_at_25_C_kJ_per_mol": {"ωB97M-V": 3.5, "PBE0-D3(BJ)": 6.6, "r²SCAN-D4": 0.3, "LC-ωPBE-D3(BJ)": 15.0, "CCSD(T)": 4.6, "ωB97M-V in C-PCM": -14.5}, "energy_without_thermal_terms_by_ωB97M-V_kJ_per_mol": -74.2, "centre": "Si2", "centre's_charge": 1.11, "centre's_neighbours": [{"atoms": "Si2–Sb3", "group": "SbH₂, which leaves", "length_ang": 2.905, "bond_order": 0.59, "charge": -0.25}, {"atoms": "Si2–O1", "group": "OH", "length_ang": 1.693, "bond_order": 0.68, "charge": -0.88, "hydrogen_bonds_accepted": 1, "angle_from_the_leaving_atom": 91}, {"atoms": "Si2–O4", "group": "O(O)", "length_ang": 1.782, "bond_order": 0.51, "charge": -0.56, "hydrogen_bonds_accepted": 1, "angle_from_the_leaving_atom": 172}, {"atoms": "Si2–H10", "group": "H", "length_ang": 1.488, "bond_order": 0.84, "charge": -0.21, "angle_from_the_leaving_atom": 86}, {"atoms": "Si2–H11", "group": "H", "length_ang": 1.483, "bond_order": 0.86, "charge": -0.21, "angle_from_the_leaving_atom": 87}]}, {"point": "saddle 2", "what": "Between the two ends of its descents, Sb3–O4 forms, Si2–Sb3 breaks and O4–O5 breaks.", "unstable_mode_per_cm": "344i", "that_mode_mostly_changes": ["O4–O5", "Sb3–O4"], "free_energy_at_25_C_kJ_per_mol": {"ωB97M-V": 30.1, "PBE0-D3(BJ)": 25.9, "r²SCAN-D4": 0.2, "LC-ωPBE-D3(BJ)": 52.4, "CCSD(T)": 22.5, "ωB97M-V in C-PCM": 14.3}, "energy_without_thermal_terms_by_ωB97M-V_kJ_per_mol": -45.5, "centre": "Si2", "centre's_charge": 1.14, "centre's_neighbours": [{"atoms": "Si2–Sb3", "group": "SbH₂, which leaves", "length_ang": 2.902, "bond_order": 0.48, "charge": -0.16}, {"atoms": "Si2–O1", "group": "OH", "length_ang": 1.707, "bond_order": 0.65, "charge": -0.89, "hydrogen_bonds_accepted": 1, "angle_from_the_leaving_atom": 85}, {"atoms": "Si2–O4", "group": "O(O)", "length_ang": 1.715, "bond_order": 0.65, "charge": -0.57, "hydrogen_bonds_accepted": 1, "angle_from_the_leaving_atom": 72}, {"atoms": "Si2–H10", "group": "H", "length_ang": 1.506, "bond_order": 0.8, "charge": -0.25, "angle_from_the_leaving_atom": 168}, {"atoms": "Si2–H11", "group": "H", "length_ang": 1.491, "bond_order": 0.85, "charge": -0.22, "angle_from_the_leaving_atom": 89}], "other_changing_bonds": [{"atoms": "Sb3–O4", "length_ang": 2.887, "bond_order": 0.12}, {"atoms": "O4–O5", "length_ang": 1.591, "bond_order": 0.87}]}, {"point": "the products' complex", "molecules": "SbSiH₄O₂⁻ + 4 H₂O", "free_energy_at_25_C_kJ_per_mol": {"ωB97M-V": -407.5, "PBE0-D3(BJ)": -389.1, "r²SCAN-D4": -404.0, "LC-ωPBE-D3(BJ)": -398.1, "CCSD(T)": -414.4, "ωB97M-V in C-PCM": -404.4}, "energy_without_thermal_terms_by_ωB97M-V_kJ_per_mol": -485.5, "centre": "Si2", "centre's_charge": 1.32, "centre's_neighbours": [{"atoms": "Si2–Sb3", "group": "SbH₂(O), which leaves", "length_ang": 3.366, "bond_order": 0, "charge": 0.82}, {"atoms": "Si2–O1", "group": "O", "length_ang": 1.6, "bond_order": 0.95, "charge": -1.09, "hydrogen_bonds_accepted": 2}, {"atoms": "Si2–O4", "group": "O(Sb)", "length_ang": 1.665, "bond_order": 0.72, "charge": -1.01, "hydrogen_bonds_accepted": 1}, {"atoms": "Si2–H10", "group": "H", "length_ang": 1.496, "bond_order": 0.84, "charge": -0.24}, {"atoms": "Si2–H11", "group": "H", "length_ang": 1.496, "bond_order": 0.84, "charge": -0.24}]}], "other_minima": [{"point": "intermediate 2", "what": "an intermediate with the bond broken and a new group on the centre", "molecules": "SiH₄O₃ + SbH₂⁻ + 3 H₂O", "free_energy_at_25_C_kJ_per_mol": {"ωB97M-V": -23.4, "PBE0-D3(BJ)": -16.2, "r²SCAN-D4": -21.5, "LC-ωPBE-D3(BJ)": -8.9, "CCSD(T)": -20.6, "ωB97M-V in C-PCM": -41.5}, "energy_without_thermal_terms_by_ωB97M-V_kJ_per_mol": -94.5, "centre": "Si2", "centre's_charge": 1.36, "centre's_neighbours": [{"atoms": "Si2–Sb3", "group": "SbH₂, which leaves", "length_ang": 4.409, "bond_order": 0, "charge": -0.55}, {"atoms": "Si2–O1", "group": "OH", "length_ang": 1.633, "bond_order": 0.81, "charge": -0.92, "hydrogen_bonds_accepted": 0, "angle_from_the_leaving_atom": 49}, {"atoms": "Si2–O4", "group": "O(O)", "length_ang": 1.692, "bond_order": 0.67, "charge": -0.55, "hydrogen_bonds_accepted": 1, "angle_from_the_leaving_atom": 84}, {"atoms": "Si2–H10", "group": "H", "length_ang": 1.478, "bond_order": 0.87, "charge": -0.19, "angle_from_the_leaving_atom": 82}, {"atoms": "Si2–H11", "group": "H", "length_ang": 1.474, "bond_order": 0.9, "charge": -0.18, "angle_from_the_leaving_atom": 155}], "imaginary_modes_counted_as_real_per_cm": ["14i"]}], "ways_into_side_wells": [{"from": "intermediate 1", "to": "intermediate 2", "point": "saddle 3", "what": "Between the two ends of its descents, Si2–Sb3 breaks.", "unstable_mode_per_cm": "27i", "that_mode_mostly_changes": ["Si2–Sb3"], "free_energy_at_25_C_kJ_per_mol": {"ωB97M-V": -0.8, "PBE0-D3(BJ)": 8.0, "r²SCAN-D4": 4.1, "LC-ωPBE-D3(BJ)": 14.7, "CCSD(T)": 1.1, "ωB97M-V in C-PCM": -22.3}, "energy_without_thermal_terms_by_ωB97M-V_kJ_per_mol": -74.3, "note": "By ωB97M-V, with the thermal terms, it lies under a neighbouring minimum, and so is no barrier from that side.", "centre": "Si2", "centre's_charge": 1.28, "centre's_neighbours": [{"atoms": "Si2–Sb3", "group": "SbH₂, which leaves", "length_ang": 3.474, "bond_order": 0.22, "charge": -0.53}, {"atoms": "Si2–O1", "group": "OH", "length_ang": 1.664, "bond_order": 0.71, "charge": -0.89, "hydrogen_bonds_accepted": 1, "angle_from_the_leaving_atom": 80}, {"atoms": "Si2–O4", "group": "O(O)", "length_ang": 1.711, "bond_order": 0.63, "charge": -0.55, "hydrogen_bonds_accepted": 1, "angle_from_the_leaving_atom": 174}, {"atoms": "Si2–H10", "group": "H", "length_ang": 1.473, "bond_order": 0.87, "charge": -0.19, "angle_from_the_leaving_atom": 76}, {"atoms": "Si2–H11", "group": "H", "length_ang": 1.471, "bond_order": 0.88, "charge": -0.19, "angle_from_the_leaving_atom": 79}]}], "net_reaction": {"about": "That bond's reaction with the neutral reagent, between separate molecules in the continuum with no explicit water, each at 1 mol/L but for water, which is pure. The path's own products may differ from these, as by taking up water. Against eight measured equilibria, ωB97M-V's net reactions are 28 kJ/mol (109%) too favourable for the four in which HF replaces a borate's OH, and 6 (47%) off on average for the rest.", "smiles": "OO + O[SiH2][SbH2] >> O + O[SiH2][O][SbH2]", "free_energy_at_25_C_kJ_per_mol": {"ωB97M-V": -424.4, "PBE0-D3(BJ)": -401.0, "r²SCAN-D4": -414.3, "LC-ωPBE-D3(BJ)": -417.1, "CCSD(T)": -432.7, "ωB97M-V in C-PCM": -415.2}, "energy_without_thermal_terms_by_ωB97M-V_kJ_per_mol": -439.3}, "other_saddles_or_held_points": {"about": "These are the structures' own B3LYP-D4 energies, with no thermal terms, above the reactants' complex. None is on the paths above.", "list": [{"between": ["the products' complex", "an intermediate with the bond broken and a new group on the centre"], "is_a_saddle": true, "energy_kJ_per_mol": 14.2, "changing_bonds_ang": ["Sb–O 3.09", "O–O 1.59", "O–H 1.69"]}, {"between": ["the products' complex", "intermediate 2"], "is_a_saddle": true, "energy_kJ_per_mol": 34.8, "changing_bonds_ang": ["Sb–O 3.53", "O–O 1.48", "O–H 1.92"]}, {"between": ["an intermediate with the bond broken and a new group on the centre", "an adduct"], "is_a_saddle": true, "energy_kJ_per_mol": 51.1, "changing_bonds_ang": ["Si–Sb 2.75", "Si–O 1.76"]}, {"between": ["the reactants' complex", "an adduct"], "is_a_saddle": true, "energy_kJ_per_mol": 63.6, "changing_bonds_ang": ["Si–O 2.02", "O–H 1.23", "O–H 1.19"]}]}, "starts_in_the_search": 7266, "doubts": ["Some of these results are doubtful; see the notes after them."], "series": ["SiH₂(OH) bound to a dopant, in which what changes is the group that leaves", "SiH₂(OH)–SbH₂ with each etchant"], "structures_ang": {"the separate cluster": ["O -0.702 0.194 1.533", "Si -0.836 0.371 -0.122", "Sb 1.322 -0.188 -1.454", "H -0.374 -0.653 1.872", "H -1.944 -0.478 -0.640", "H -1.207 1.795 -0.306", "H 2.279 0.631 -0.284", "H 1.463 -1.673 -0.599"], "the reactants' complex": ["O 0.463 0.601 -0.797", "Si -0.223 -0.592 -1.646", "Sb -1.775 -2.049 -0.124", "O 2.181 -1.315 1.097", "O 2.491 0.041 0.702", "O 0.699 3.046 -1.807", "O -0.766 1.311 1.430", "O 0.178 -0.801 2.856", "H 1.470 -1.183 1.783", "H -1.018 -0.070 -2.801", "H 0.780 -1.536 -2.232", "H -2.984 -0.825 -0.086", "H -2.514 -2.790 -1.494", "H 1.716 0.269 0.077", "H 0.626 2.113 -1.452", "H 1.425 3.011 -2.446", "H -1.719 1.242 1.269", "H -0.337 1.073 0.551", "H -0.463 -1.520 2.737", "H -0.229 -0.027 2.383"], "saddle 1": ["O -0.397 -1.554 1.065", "Si 0.925 -0.554 1.323", "Sb 0.487 1.788 2.346", "O -1.654 0.342 -0.441", "O -0.225 0.623 -0.556", "O 0.491 -0.889 -2.573", "O 0.213 -3.274 -1.159", "O 0.020 3.192 -1.122", "H -1.092 -1.099 0.537", "H 1.921 -0.508 0.222", "H 1.630 -1.338 2.392", "H -1.209 1.662 2.093", "H 0.318 1.196 3.957", "H -1.947 0.978 0.238", "H 0.200 -0.283 -1.815", "H -0.160 -0.749 -3.275", "H -0.012 -2.860 -0.302", "H 0.315 -2.493 -1.752", "H -0.077 2.215 -0.900", "H 0.254 3.605 -0.278"], "intermediate 1": ["O 0.613 -0.212 -1.072", "Si -0.879 -1.004 -0.964", "Sb -1.288 -0.761 -3.830", "O -0.844 -1.058 0.816", "O 0.231 -1.889 1.340", "O 1.082 1.920 0.641", "O 2.169 -0.135 2.107", "O -1.167 1.289 2.171", "H 0.892 -0.043 -1.985", "H -2.148 -0.239 -0.835", "H -0.892 -2.475 -1.160", "H 0.335 -1.061 -4.352", "H -1.031 0.945 -3.942", "H 0.922 -1.224 1.612", "H 0.920 1.242 -0.055", "H 0.254 1.899 1.173", "H 1.877 0.691 1.646", "H 2.095 0.065 3.052", "H -1.107 0.407 1.723", "H -2.032 1.642 1.912"], "saddle 2": ["O 0.325 1.816 -0.188", "Si -0.599 1.064 1.034", "Sb 1.939 -0.022 1.929", "O -0.781 -0.635 1.176", "O -2.264 -1.161 0.944", "O 2.013 0.299 -1.761", "O -2.092 -1.333 -1.845", "O 0.463 -1.916 -1.066", "H -0.224 2.308 -0.822", "H -1.945 1.356 0.427", "H -0.670 1.846 2.301", "H 1.367 -0.315 3.533", "H 2.424 1.575 2.390", "H -2.278 -1.206 -0.044", "H 2.860 0.225 -1.295", "H 1.466 0.885 -1.185", "H -1.130 -1.542 -1.737", "H -2.113 -0.445 -2.233", "H 0.164 -1.593 -0.189", "H 1.075 -1.206 -1.372"], "the products' complex": ["O 0.125 -0.701 1.580", "Si 1.132 0.544 1.573", "Sb 0.210 2.893 -0.654", "O 1.245 1.299 0.093", "O -1.548 -0.083 -2.190", "O 1.227 -0.602 -1.924", "O 0.711 -2.643 -0.085", "O -2.238 -0.411 0.492", "H -1.335 -0.522 0.938", "H 0.733 1.595 2.560", "H 2.531 0.119 1.889", "H -1.212 2.569 0.267", "H 0.766 3.970 0.576", "H -0.581 -0.256 -2.178", "H 1.320 0.107 -1.245", "H 1.091 -1.414 -1.382", "H -0.124 -3.087 -0.292", "H 0.469 -1.924 0.587", "H -1.822 -0.207 -1.251", "H -2.701 -1.247 0.647"], "intermediate 2": ["O 1.801 1.340 -1.147", "Si 0.624 2.374 -0.684", "Sb 2.121 -1.352 1.138", "O -0.889 1.623 -0.578", "O -1.270 1.085 -1.875", "O -1.539 -0.021 1.616", "O -0.317 -1.359 -1.637", "O -1.971 -2.391 0.292", "H 1.953 0.539 -0.559", "H 0.762 2.867 0.702", "H 0.576 3.443 -1.697", "H 3.627 -0.650 1.625", "H 1.281 -0.314 2.246", "H -0.931 0.134 -1.809", "H -0.656 -0.129 2.010", "H -1.377 0.560 0.842", "H -0.911 -1.819 -0.992", "H 0.517 -1.239 -1.138", "H -1.548 -3.107 0.791", "H -1.853 -1.584 0.853"], "saddle 3": ["O 0.530 -0.224 -1.067", "Si -0.856 -1.079 -0.724", "Sb -1.183 -0.804 -4.171", "O -0.836 -1.099 0.987", "O 0.258 -1.924 1.475", "O 1.154 1.897 0.676", "O 2.116 -0.159 2.215", "O -1.099 1.391 2.251", "H 0.627 -0.098 -2.032", "H -2.132 -0.362 -0.894", "H -0.825 -2.491 -1.133", "H 0.400 -0.857 -4.874", "H -1.222 0.916 -4.373", "H 0.936 -1.243 1.770", "H 0.958 1.256 -0.041", "H 0.321 1.916 1.200", "H 1.869 0.656 1.708", "H 2.028 0.087 3.148", "H -1.081 0.478 1.887", "H -1.963 1.745 1.992"]}, "notes_on_the_results": {"doubts": ["For saddle 3: the surface is so flat that the vibrations don't confirm it as a saddle."]}, "run_times": ["search by a learned potential (OrbMol-v2) plus a model of solvation, 3 runs (12 to 20 atoms): 128 to 1,572 s each on 16 vCPUs (AMD EPYC, Intel Xeon).", "convergence of saddles, with the descents to their ends, by B3LYP-D4 in C-PCM water, in PySCF, 8 runs (20 atoms): 271 to 1,261 s each on 8 vCPUs (AMD EPYC, Intel Xeon).", "relaxation of the lowest candidates by B3LYP-D4 in C-PCM water, in PySCF, 5 runs (20 atoms): 26 to 331 s each on 8 vCPUs (AMD EPYC, Intel Xeon).", "vibrations by B3LYP-D4 in C-PCM water, in PySCF, 7 runs (20 atoms): 281 to 447 s each on 16 vCPUs (AMD EPYC, Intel Xeon).", "def2-TZVPD single points in PySCF, in four functionals in SMD water, and in ωB97M-V also in C-PCM and a vacuum, 19 runs (3 to 20 atoms): 18 to 492 s each on 4 vCPUs (AMD EPYC, Intel Xeon).", "search by a learned potential (OrbMol-v2) plus a model of solvation, 4 runs (3 to 9 atoms): 10 to 190 s each on 4 vCPUs (AMD EPYC).", "relaxation of the lowest candidates by B3LYP-D4 in C-PCM water, in PySCF, 6 runs (3 to 12 atoms): 17 to 139 s each on 4 vCPUs (AMD EPYC).", "vibrations by B3LYP-D4 in C-PCM water, in PySCF, 6 runs (3 to 12 atoms): 7 to 170 s each on 4 vCPUs (AMD EPYC).", "search by a learned potential (OrbMol-v2) plus a model of solvation, with no result as it stopped with an error: 42 s on 16 vCPUs (Intel Xeon)."]}